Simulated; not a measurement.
{"material": "amorphous SiO₂/largely crystalline HfO₂ with an oxide layer of 50% Ca and 50% U", "family": "dipole layers between amorphous silica and largely crystalline hafnia", "design": {"dopant": "U", "codopant": "Ca", "share": 50}, "added_cations_1e14_per_cm2": {"Ca": 3.63, "U": 3.63}, "method": "Learned potentials made this structure. NEP89 quenched the two films, and PET-MAD relaxed them, and then, with every mass set to 25 u, melted the middle of the stack at 5000 K, held it at 3200 K for 4.5 ps, cooled it to 1400 K in 9 ps and then to 100 K, and relaxed it. r²SCAN at 500 eV (PAW, Γ point, dipole correction) then relaxed it for up to 12 steps, towards 0.12 eV/Å. Atoms tagged 0 stayed where the potentials put them, and those tagged 2 moved as one body. The undoped stacks' and crystalline oxides' values were calculated beforehand in the DFT code, with the same PAW files. A threshold shift is the vacuum step of a blank, which is the same stack with a layer of HfO₂, less this stack's.", "check_against_measurements": "This method missed its check: for six elements, differences between mean shifts were 0.32 V off, where 0.25 was allowed and predicting no change gives 0.44. That supports a large change's direction, and not its size. The other quantities are unchecked. No measured shift was compared for Ca. No measured shift was compared for U.", "limits": "There is no silicon channel, gate metal or fixed charge, and the layer was put at the interface by hand. The potentials have no explicit long-range electrostatics. PET-MAD's energies favour large dipoles more than r²SCAN's do, so it probably exaggerates differences between layers. The slab's free faces can set its gap. The melt's height is fixed by an assumed volume for each oxide, which the added thickness mostly repeats.", "note": "This is one small glass. Its step scatters from glass to glass by 0.6 to 1.2 V, depending on the layer, so only the mean of many is a prediction. A state's shares are as the DFT code divides it among the atoms, and another division would give other shares.", "zero_of_the_shifts": "The blank only adds HfO₂ to HfO₂, which should shift nothing, yet its vacuum step lies 0.26 ± 0.05 V from that of the stack with no layer, for an unknown cause. So the zero of these shifts is unsure by about that much, and those from the blank were mostly more negative than the measured ones.", "threshold_shift_of_all_cells_V": {"mean": -0.321, "standard_error": 0.074, "cells": 124, "mean_from_the_stack_with_no_layer": -0.041}, "r2SCAN": {"vacuum_step_hafnia_less_silica_eV": -0.955, "slab_gap_eV": 0.609, "highest_filled_state_shares": {"O": 0.94, "Si": 0.04, "Hf": 0.0, "U": 0.0, "Ca": 0.01}, "lowest_empty_state_shares": {"O": 0.11, "Si": 0.0, "Hf": 0.0, "U": 0.89, "Ca": 0.0}, "threshold_shift_V": -0.021, "largest_force_left_eV_per_angstrom": 0.103, "dopants": {"Ca": {"effective_coordination_number": 5.45, "oxygen_bond_angstrom": 2.371, "share_of_its_oxygens_on_Si": 0.39, "share_of_its_oxygens_on_Hf": 0.7}, "U": {"effective_coordination_number": 5.06, "oxygen_bond_angstrom": 2.063, "share_of_its_oxygens_on_Si": 0.19, "share_of_its_oxygens_on_Hf": 0.71}}, "Si_O_Si_bridges": 42, "oxygens_on_one_Si": 12, "O_O_bonds": 0}, "structure_from_the_learned_potentials": {"cell_angstrom": [10.5, 10.5, 30.0], "elements": "O O O O O O Si O Si Si Si O O O O O Si Si Si O O O O O O Si Si Si O O O Si O O O O Si O O O O Si O O O O Si Si O O Si Si O O Si O O O O O Si Si Si Si O O O Si O O O Si O O Hf O O Hf O Hf O O O Hf O Hf O O O O Hf O Hf Hf Hf Hf O O O O O O Hf O O O Hf O Hf O O O O Hf O O Hf Hf O O O Hf O O Hf O Hf O O O Hf Hf O O O Hf Hf O O O O Hf O O U O O O O U Ca O O O O O O O O O O O Ca Ca O U Ca U", "tags": "101110011011010001010010011000100001011110010000100011110011111001010101211122122221221112212111211211222111121122221212211221122111221221112221111111111111111111111111", "positions_angstrom": [[7.81, 2.569, 10.052], [5.072, 6.774, 6.642], [3.751, 5.808, 10.99], [7.504, 5.064, 11.272], [9.958, 0.296, 12.589], [7.881, 7.636, 6.304], [1.552, 8.604, 6.647], [9.477, 0.308, 15.198], [4.062, 4.712, 9.824], [4.148, 9.952, 6.479], [6.815, 2.667, 13.538], [1.297, 6.392, 10.087], [2.979, 3.093, 6.549], [3.348, 2.452, 12.825], [3.766, 5.393, 8.371], [9.77, 1.144, 8.736], [4.413, 2.364, 6.78], [8.742, 0.464, 13.688], [8.202, 1.289, 9.14], [3.054, 3.523, 10.294], [1.189, 4.68, 8.13], [5.832, 3.13, 6.472], [4.073, 9.556, 13.528], [2.469, 7.542, 7.511], [9.342, 5.638, 5.583], [2.299, 6.44, 11.374], [7.477, 5.512, 14.861], [9.357, 4.074, 6.03], [6.7, 7.83, 8.496], [0.802, 9.751, 7.51], [1.706, 5.797, 12.795], [0.252, 5.694, 8.992], [4.373, 0.968, 5.932], [9.897, 6.681, 7.991], [2.63, 5.498, 6.048], [5.982, 8.742, 10.906], [3.447, 0.871, 8.933], [1.085, 3.581, 16.426], [0.591, 10.092, 10.249], [5.592, 4.173, 9.82], [2.692, 7.978, 11.726], [7.42, 2.819, 6.752], [1.883, 1.278, 8.75], [6.244, 2.927, 12.052], [0.444, 3.66, 5.942], [4.423, 2.023, 8.368], [1.805, 4.212, 6.674], [0.62, 0.262, 8.75], [7.579, 9.965, 13.48], [3.784, 10.035, 8.072], [9.432, 7.019, 6.451], [6.34, 7.835, 6.918], [1.139, 6.029, 15.608], [9.603, 5.169, 9.983], [7.141, 8.683, 9.863], [3.759, 6.164, 16.211], [8.34, 2.939, 5.344], [7.462, 1.465, 7.685], [1.61, 8.477, 14.05], [3.615, 0.986, 10.555], [2.832, 2.259, 11.292], [8.683, 6.123, 10.934], [2.66, 9.036, 12.925], [3.541, 6.37, 7.096], [8.438, 3.956, 7.428], [7.764, 10.242, 9.598], [2.795, 9.296, 5.774], [6.824, 3.681, 10.75], [5.598, 9.187, 6.354], [1.203, 1.989, 11.343], [0.24, 7.899, 5.907], [0.72, 0.461, 11.628], [7.767, 3.133, 22.638], [3.609, 6.934, 18.705], [2.142, 6.824, 17.303], [9.118, 5.322, 15.144], [7.767, 10.134, 22.638], [3.929, 1.38, 23.135], [1.605, 8.605, 16.902], [1.263, 6.629, 24.23], [7.811, 1.382, 24.595], [10.295, 6.631, 22.836], [10.294, 3.13, 22.838], [0.761, 9.781, 15.566], [2.558, 4.879, 24.606], [1.264, 3.129, 24.231], [9.006, 9.989, 18.688], [5.756, 1.803, 14.386], [3.868, 1.429, 20.926], [7.81, 4.881, 24.593], [6.518, 3.128, 24.225], [6.137, 8.276, 17.524], [9.181, 4.88, 23.123], [2.961, 10.194, 20.444], [5.348, 6.332, 17.457], [4.415, 6.62, 20.472], [0.117, 1.379, 24.651], [8.913, 8.383, 20.937], [8.46, 4.686, 18.21], [5.371, 1.378, 24.656], [2.037, 0.696, 15.024], [7.212, 6.738, 13.939], [1.264, 10.128, 24.231], [0.117, 4.88, 24.652], [2.517, 6.633, 22.649], [9.852, 8.155, 15.131], [8.902, 0.906, 17.177], [3.89, 4.746, 20.928], [5.5, 10.295, 17.713], [10.293, 10.129, 22.84], [6.887, 4.063, 14.355], [6.263, 9.975, 19.517], [5.042, 10.129, 22.843], [6.518, 6.628, 24.224], [2.558, 1.382, 24.607], [5.37, 8.378, 24.656], [3.914, 1.024, 14.231], [9.181, 1.38, 23.123], [9.415, 4.976, 20.92], [2.516, 3.134, 22.648], [7.768, 6.633, 22.638], [10.178, 6.846, 20.023], [6.725, 5.508, 16.308], [2.558, 8.382, 24.605], [3.93, 8.379, 23.133], [7.835, 2.012, 18.657], [7.402, 8.383, 19.28], [5.371, 4.879, 24.656], [7.81, 8.381, 24.592], [6.473, 3.446, 20.388], [10.049, 10.08, 20.366], [4.59, 3.117, 19.658], [0.116, 8.378, 24.653], [5.042, 3.129, 22.843], [9.282, 1.425, 21.011], [6.518, 10.128, 24.225], [9.181, 8.379, 23.122], [4.189, 0.238, 16.151], [0.889, 8.47, 20.168], [6.189, 6.792, 19.699], [5.042, 6.628, 22.841], [3.929, 4.879, 23.134], [2.516, 10.135, 22.649], [1.24, 0.638, 20.268], [8.392, 3.259, 20.04], [8.294, 2.033, 13.542], [4.971, 1.84, 18.109], [8.313, 7.595, 10.4], [2.006, 10.414, 12.437], [10.023, 4.329, 17.179], [6.159, 8.469, 13.03], [3.554, 2.713, 15.768], [8.87, 2.797, 16.439], [2.641, 2.804, 18.783], [10.225, 3.116, 19.043], [5.089, 4.536, 18.31], [9.564, 6.466, 12.298], [3.881, 8.444, 21.039], [0.792, 5.858, 18.503], [7.049, 0.505, 16.699], [8.947, 7.237, 18.629], [0.677, 0.688, 17.197], [6.355, 3.03, 16.682], [1.298, 2.825, 20.7], [3.38, 10.331, 18.514], [0.018, 6.739, 14.048], [2.781, 4.558, 14.705], [2.712, 1.511, 17.191]]}, "structure_after_r2SCAN": {"cell_angstrom": [10.5, 10.5, 30.0], "elements": "O O O O O O Si O Si Si Si O O O O O Si Si Si O O O O O O Si Si Si O O O Si O O O O Si O O O O Si O O O O Si Si O O Si Si O O Si O O O O O Si Si Si Si O O O Si O O O Si O O Hf O O Hf O Hf O O O Hf O Hf O O O O Hf O Hf Hf Hf Hf O O O O O O Hf O O O Hf O Hf O O O O Hf O O Hf Hf O O O Hf O O Hf O Hf O O O Hf Hf O O O Hf Hf O O O O Hf O O U O O O O U Ca O O O O O O O O O O O Ca Ca O U Ca U", "tags": "101110011011010001010010011000100001011110010000100011110011111001010101211122122221221112212111211211222111121122221212211221122111221221112221111111111111111111111111", "positions_angstrom": [[7.817, 2.567, 10.042], [5.072, 6.774, 6.642], [3.757, 5.768, 10.992], [7.465, 5.022, 11.219], [10.099, 0.12, 12.645], [7.881, 7.636, 6.304], [1.552, 8.604, 6.647], [9.382, 0.118, 15.15], [4.05, 4.69, 9.804], [4.148, 9.952, 6.479], [6.742, 2.383, 13.402], [1.297, 6.383, 10.063], [2.979, 3.093, 6.549], [3.274, 2.472, 12.812], [3.766, 5.393, 8.371], [9.77, 1.144, 8.736], [4.413, 2.364, 6.78], [8.754, 0.174, 13.591], [8.202, 1.289, 9.14], [3.002, 3.527, 10.267], [1.189, 4.68, 8.13], [5.832, 3.13, 6.472], [4.029, 9.328, 13.583], [2.469, 7.542, 7.511], [9.342, 5.638, 5.583], [2.291, 6.384, 11.338], [7.374, 5.238, 14.698], [9.357, 4.074, 6.03], [6.7, 7.83, 8.496], [0.802, 9.751, 7.51], [1.663, 5.729, 12.736], [0.252, 5.694, 8.992], [4.373, 0.968, 5.932], [9.897, 6.681, 7.991], [2.63, 5.498, 6.048], [5.912, 8.781, 10.863], [3.447, 0.871, 8.933], [1.008, 3.424, 16.286], [0.634, 10.054, 10.238], [5.564, 4.129, 9.77], [2.66, 7.92, 11.673], [7.42, 2.819, 6.752], [1.883, 1.278, 8.75], [6.17, 2.862, 11.974], [0.444, 3.66, 5.942], [4.423, 2.023, 8.368], [1.805, 4.212, 6.674], [0.62, 0.262, 8.75], [7.796, 9.488, 13.334], [3.784, 10.035, 8.072], [9.432, 7.019, 6.451], [6.34, 7.835, 6.918], [1.076, 5.862, 15.505], [9.59, 5.166, 9.965], [7.106, 8.7, 9.86], [3.715, 5.964, 16.076], [8.34, 2.939, 5.344], [7.462, 1.465, 7.685], [1.47, 8.393, 13.941], [3.621, 1.005, 10.555], [2.804, 2.266, 11.265], [8.622, 6.097, 10.888], [2.63, 8.916, 12.909], [3.541, 6.37, 7.096], [8.438, 3.956, 7.428], [7.766, 10.244, 9.605], [2.795, 9.296, 5.774], [6.787, 3.645, 10.709], [5.598, 9.187, 6.354], [1.189, 1.932, 11.343], [0.24, 7.899, 5.907], [0.79, 0.386, 11.629], [7.645, 2.977, 22.45], [3.616, 6.77, 18.56], [2.14, 6.636, 17.203], [9.041, 5.175, 14.932], [7.644, 9.978, 22.451], [3.806, 1.224, 22.948], [1.61, 8.422, 16.811], [1.141, 6.472, 24.043], [7.688, 1.226, 24.408], [10.173, 6.474, 22.649], [10.172, 2.974, 22.651], [0.67, 9.608, 15.557], [2.435, 4.723, 24.419], [1.141, 2.972, 24.043], [8.949, 9.824, 18.535], [5.675, 1.444, 14.137], [3.719, 1.255, 20.742], [7.688, 4.725, 24.406], [6.395, 2.972, 24.038], [6.13, 8.082, 17.324], [9.058, 4.724, 22.935], [2.777, 9.979, 20.302], [5.316, 6.119, 17.317], [4.433, 6.468, 20.338], [-0.005, 1.223, 24.464], [8.868, 8.198, 20.749], [8.412, 4.528, 18.099], [5.248, 1.222, 24.469], [1.945, 0.534, 14.988], [6.938, 6.383, 13.735], [1.141, 9.972, 24.044], [-0.006, 4.724, 24.465], [2.394, 6.476, 22.462], [9.79, 7.947, 15.163], [8.828, 0.78, 17.088], [3.803, 4.605, 20.729], [5.469, 10.079, 17.594], [10.171, 9.973, 22.652], [6.884, 3.702, 14.335], [6.271, 9.741, 19.353], [4.919, 9.973, 22.656], [6.395, 6.472, 24.037], [2.436, 1.226, 24.42], [5.248, 8.222, 24.468], [3.771, 0.874, 14.09], [9.058, 1.223, 22.936], [9.362, 4.821, 20.731], [2.393, 2.978, 22.46], [7.646, 6.477, 22.45], [10.194, 6.701, 19.909], [6.688, 5.287, 16.174], [2.436, 8.225, 24.417], [3.807, 8.223, 22.946], [7.695, 1.906, 18.512], [7.416, 8.162, 19.049], [5.248, 4.723, 24.468], [7.687, 8.224, 24.405], [6.386, 3.34, 20.232], [9.962, 9.945, 20.238], [4.514, 2.942, 19.549], [-0.006, 8.222, 24.465], [4.919, 2.973, 22.656], [9.139, 1.264, 20.814], [6.395, 9.972, 24.038], [9.059, 8.223, 22.935], [4.108, 0.058, 16.036], [0.886, 8.375, 20.048], [6.184, 6.581, 19.483], [4.92, 6.472, 22.654], [3.806, 4.722, 22.947], [2.393, 9.979, 22.461], [1.116, 0.529, 20.082], [8.301, 3.109, 19.919], [8.182, 1.676, 13.315], [4.892, 1.621, 18.026], [8.252, 7.583, 10.413], [2.139, 10.379, 12.421], [9.973, 4.181, 17.062], [6.092, 8.28, 12.953], [3.547, 2.514, 15.638], [8.846, 2.665, 16.301], [2.595, 2.671, 18.576], [10.143, 2.912, 18.849], [5.031, 4.314, 18.139], [9.496, 6.409, 12.27], [3.806, 8.272, 20.852], [0.81, 5.655, 18.416], [6.976, 0.375, 16.578], [9.021, 7.061, 18.456], [0.606, 0.502, 17.124], [6.244, 2.847, 16.59], [1.256, 2.715, 20.501], [3.336, 10.132, 18.388], [-0.034, 6.604, 13.991], [2.752, 4.344, 14.576], [2.702, 1.284, 17.092]]}, "run_times": ["melt and quench of 2 cells with the learned potential PET-MAD, 64 runs (168 atoms): 3,967 to 7,503 s each on 4 vCPUs (AMD EPYC).", "r²SCAN relaxation, 128 runs (168 atoms): 435 to 2,648 s each on 16 vCPUs (AMD EPYC, Intel Xeon).", "HSE06 single point, 4 runs (168 atoms): 721 to 2,052 s each on 16 vCPUs (AMD EPYC, Intel Xeon)."]}